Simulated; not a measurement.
{"formula": "InI", "space_group": "Cmcm", "property": "the band gap in LAK, TASK, mTASK or HLE17, semilocal stand-ins for a hybrid", "method": {"name": "a meta-GGA made for gaps, starting from the crystal as relaxed in r²SCAN+rVV10", "program": "VASP 6.6.1", "settings": {"functional": "mTASK"}, "run_in": "mTASK", "in_general": "Each meta-GGA is self-consistent on the ground state's structure and magnetic order, without spin–orbit coupling. In our tests against measured gaps, mean errors for s–p semiconductors and wide-gap insulators were: TASK +0.1 and −0.5 eV, mTASK +0.4 and +0.5, LAK −0.2 and −2.4, HLE17 −0.3 and −1.7, and r²SCAN −0.6 and −2.5. All were low for oxides with empty d shells, and TASK averaged −0.7 in oxides and fluorides. VASP gives the levels, and our own scripts find the band edges. Any check in GPAW calls Libxc through a wrapper of our own for LAK and HLE17, and makes some of its PAW files afresh."}, "values": {"band_gap_in_mTASK_in_eV": 1.69, "excess_of_the_least_direct_gap_over_the_band_gap_in_mTASK_in_eV": 0.3}, "structure": {"cell": {"a": 4.831, "b": 12.653, "c": 4.711}, "sites": [["In", "4c", 0, 0.0995, 0.25], ["I", "4c", 0, 0.353, 0.25]], "relaxed_in": "r²SCAN+rVV10", "starting_structure": "a measured one from the Crystallography Open Database"}, "notes_on_the_results": {"notes": ["Band gap in mTASK, by VASP, on the structure that r²SCAN+rVV10 gave: 1.69 eV, indirect, from a point near k = (0.42, 1, 0) to a point near k = (0, 1, 0.31). The least direct gap is 1.99 eV, at a point near k = (0, 1, 0.31). Here k is in the reciprocal axes of the conventional cell.", "Band gap in r²SCAN+rVV10 itself, by our DFT code in the ground state: 1.23 eV, indirect, from a point near k = (0.42, 1, 0) to a point near k = (0, 1, 0.32)."]}, "run_times": {"this_calculation": ["VASP, mTASK ground state and band-edge search (4 atoms, 75 k-points): 4.0 min on 16 vCPUs (AMD EPYC)."]}}